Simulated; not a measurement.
{"material": "amorphous SiO₂/largely crystalline HfO₂ with an oxide layer of 75% Mo and 25% P", "family": "dipole layers between amorphous silica and largely crystalline hafnia", "design": {"dopant": "Mo", "codopant": "P", "share": 25}, "added_cations_1e14_per_cm2": {"Mo": 5.44, "P": 1.81}, "method": "Learned potentials made this structure. NEP89 quenched the two films, and PET-MAD relaxed them, and then, with every mass set to 25 u, melted the middle of the stack at 5000 K, held it at 3200 K for 4.5 ps, cooled it to 1400 K in 9 ps and then to 100 K, and relaxed it. r²SCAN at 500 eV (PAW, Γ point, dipole correction) then relaxed it for up to 12 steps, towards 0.12 eV/Å. Atoms tagged 0 stayed where the potentials put them, and those tagged 2 moved as one body. The undoped stacks' and crystalline oxides' values were calculated beforehand in the DFT code, with the same PAW files. A threshold shift is the vacuum step of a blank, which is the same stack with a layer of HfO₂, less this stack's. In trials with P alone, no chain of bonds joined the silica to the hafnia in 3 of 16 cells. The shift of such a cell is that of two separate faces with the oxide between them, and not of a bonded gate stack.", "check_against_measurements": "This method missed its check: for six elements, differences between mean shifts were 0.32 V off, where 0.25 was allowed and predicting no change gives 0.44. That supports a large change's direction, and not its size. The other quantities are unchecked. No measured shift was compared for Mo. No measured shift was compared for P.", "limits": "There is no silicon channel, gate metal or fixed charge, and the layer was put at the interface by hand. The potentials have no explicit long-range electrostatics. PET-MAD's energies favour large dipoles more than r²SCAN's do, so it probably exaggerates differences between layers. The slab's free faces can set its gap. The melt's height is fixed by an assumed volume for each oxide, which the added thickness mostly repeats.", "note": "This is one small glass. Its step scatters from glass to glass by 0.6 to 1.2 V, depending on the layer, so only the mean of many is a prediction. A state's shares are as the DFT code divides it among the atoms, and another division would give other shares.", "zero_of_the_shifts": "The blank only adds HfO₂ to HfO₂, which should shift nothing, yet its vacuum step lies 0.26 ± 0.05 V from that of the stack with no layer, for an unknown cause. So the zero of these shifts is unsure by about that much, and those from the blank were mostly more negative than the measured ones. This layer's mean shift is negative from the blank and positive from the stack with no layer, so the calculation doesn't show which way it moves a threshold.", "r2SCAN": {"vacuum_step_hafnia_less_silica_eV": -1.585, "slab_gap_eV": 2.517, "highest_filled_state_shares": {"Si": 0.0, "O": 0.95, "Hf": 0.05, "P": 0.0, "Mo": 0.0}, "lowest_empty_state_shares": {"Si": 0.0, "O": 0.38, "Hf": 0.04, "P": 0.0, "Mo": 0.57}, "threshold_shift_V": -0.72, "largest_force_left_eV_per_angstrom": 0.044, "dopants": {"Mo": {"effective_coordination_number": 3.85, "oxygen_bond_angstrom": 1.781, "share_of_its_oxygens_on_Si": 0.2, "share_of_its_oxygens_on_Hf": 0.36}, "P": {"effective_coordination_number": 3.97, "oxygen_bond_angstrom": 1.545, "share_of_its_oxygens_on_Si": 0.0, "share_of_its_oxygens_on_Hf": 0.62}}, "Si_O_Si_bridges": 45, "oxygens_on_one_Si": 6, "O_O_bonds": 0}, "structure_from_the_learned_potentials": {"cell_angstrom": [10.5, 10.5, 31.0], "elements": "Si O Si Si Si O O Si O O Si O O O O O Si O Si O O O O Si O Si Si O O O O Si O O O Si Si Si O O O Si Si Si Si O Si O O O O O O Si O O Si O O O O O O O O O Si O O Si O O Hf Hf O O O O Hf O Hf O O O O O O O Hf O O O O Hf Hf O O O Hf Hf O O Hf Hf O O O Hf O O O O O O O Hf Hf O Hf O O O O O O O O Hf O Hf O Hf Hf O O Hf O Hf O Hf O Hf Hf O O O P O O O O O O O O P O O Mo O O Mo O Mo O O O O O Mo O O Mo Mo O", "tags": "0001010000011000011101010110001101000011101101101010110000110100111010112122212111221112112122221221222122112211222122111122111212112112212211111111111111111111111111111111111", "positions_angstrom": [[4.517, 4.554, 6.349], [3.075, 4.313, 7.042], [4.161, 9.939, 6.366], [7.252, 9.847, 13.019], [8.043, 7.101, 6.431], [4.16, 0.641, 10.425], [4.951, 3.144, 5.692], [3.866, 0.668, 8.847], [1.1, 3.578, 8.709], [8.564, 9.489, 8.797], [5.426, 1.963, 6.709], [7.445, 10.239, 11.415], [10.395, 2.282, 12.807], [9.339, 2.092, 8.437], [1.422, 2.11, 6.601], [8.844, 5.83, 5.835], [1.598, 0.598, 7.182], [8.535, 8.932, 13.362], [3.419, 0.67, 11.864], [7.589, 7.833, 10.554], [9.036, 8.365, 6.493], [4.515, 3.846, 11.037], [6.899, 2.22, 7.275], [0.293, 6.192, 13.76], [2.257, 0.732, 8.66], [6.305, 6.986, 10.988], [8.349, 9.259, 10.394], [7.51, 6.721, 7.929], [4.508, 1.939, 8.063], [8.569, 0.456, 6.54], [3.673, 9.771, 12.609], [10.004, 8.936, 12.688], [5.689, 4.797, 7.455], [1.924, 3.668, 11.803], [2.621, 10.382, 6.146], [6.006, 6.187, 8.228], [9.541, 4.578, 6.55], [8.461, 1.982, 7.056], [5.985, 8.925, 13.377], [5.795, 6.015, 9.79], [9.819, 9.201, 11.089], [9.264, 9.726, 7.33], [3.472, 3.535, 12.259], [3.379, 5.918, 14.286], [1.624, 3.633, 7.156], [1.813, 0.828, 11.821], [0.896, 1.06, 13.141], [5.227, 0.574, 5.894], [5.003, 7.876, 11.303], [0.638, 4.596, 6.291], [9.953, 3.627, 10.653], [5.017, 7.252, 7.507], [0.222, 10.15, 13.447], [4.578, 8.455, 12.757], [9.304, 4.631, 8.184], [4.519, 5.859, 5.358], [5.155, 7.275, 5.88], [0.322, 10.137, 7.375], [0.273, 7.55, 12.888], [7.059, 0.626, 14.064], [6.736, 7.377, 5.497], [0.491, 8.671, 18.41], [4.384, 8.617, 5.459], [4.37, 9.854, 8.005], [1.761, 5.944, 14.333], [6.748, 3.079, 12.725], [0.306, 3.64, 12.016], [8.979, 3.137, 6.034], [3.823, 10.484, 21.538], [10.008, 3.449, 9.069], [3.883, 2.004, 12.682], [10.353, 4.937, 12.845], [3.682, 2.836, 24.122], [1.943, 6.373, 21.444], [8.925, 1.426, 23.637], [3.684, 1.464, 25.597], [1.935, 3.954, 23.82], [1.809, 9.929, 20.2], [0.183, 2.84, 24.118], [7.173, 2.652, 21.918], [3.753, 8.947, 20.11], [0.254, 2.484, 21.959], [5.43, 1.426, 23.636], [3.68, 6.724, 25.567], [0.033, 5.275, 21.425], [0.032, 10.456, 21.826], [5.245, 2.471, 20.045], [1.937, 9.211, 23.808], [7.031, 3.572, 19.798], [1.828, 5.952, 17.436], [7.182, 4.285, 25.641], [3.631, 5.282, 21.907], [3.679, 4.282, 25.642], [0.185, 8.094, 24.088], [5.43, 5.432, 25.206], [8.931, 3.951, 23.826], [2.341, 7.442, 19.815], [3.688, 9.52, 25.626], [8.935, 0.17, 25.214], [5.32, 6.505, 21.553], [5.43, 3.952, 23.83], [0.184, 4.285, 25.635], [7.185, 8.091, 24.093], [5.524, 4.777, 16.727], [0.182, 6.724, 25.56], [5.428, 6.679, 23.614], [3.653, 2.509, 22.061], [9.013, 6.615, 21.512], [5.44, 9.209, 23.811], [1.934, 6.684, 23.61], [9.093, 8.038, 20.055], [5.429, 7.707, 19.912], [7.18, 1.466, 25.598], [0.186, 9.522, 25.626], [0.184, 1.465, 25.587], [3.734, 3.791, 20.456], [3.686, 8.092, 24.09], [7.18, 6.725, 25.569], [7.27, 7.312, 18.957], [3.708, 7.836, 21.921], [7.316, 9.321, 18.483], [3.603, 4.225, 18.064], [8.926, 6.681, 23.611], [7.189, 9.521, 25.632], [9.563, 0.13, 19.655], [9.03, 2.968, 20.051], [7.237, 0.069, 21.706], [1.934, 5.432, 25.199], [5.46, 2.81, 15.54], [7.18, 2.838, 24.123], [2.025, 4.879, 20.073], [8.773, 1.303, 21.433], [8.932, 5.432, 25.201], [2.062, 2.327, 20.094], [5.276, 10.402, 19.448], [5.437, 0.17, 25.215], [1.938, 1.428, 23.635], [0.432, 3.602, 20.234], [8.935, 9.209, 23.809], [1.938, 0.17, 25.212], [1.645, 0.958, 17.324], [2.007, 1.042, 21.587], [5.547, 1.115, 21.509], [7.156, 7.384, 22.008], [6.301, 0.617, 17.17], [2.175, 3.791, 16.054], [2.182, 4.454, 17.476], [7.258, 3.576, 10.113], [7.348, 1.258, 19.335], [1.675, 1.484, 14.516], [8.794, 6.747, 17.571], [9.939, 2.114, 16.166], [7.4, 8.013, 15.524], [7.081, 5.156, 15.426], [3.372, 8.83, 17.977], [6.585, 0.135, 18.663], [4.435, 0.327, 15.153], [6.668, 3.711, 17.931], [5.866, 1.125, 15.437], [6.701, 5.852, 12.087], [9.679, 6.331, 14.94], [0.01, 9.331, 20.276], [7.92, 5.645, 20.077], [8.116, 6.552, 15.93], [4.082, 5.762, 15.697], [6.249, 6.457, 17.512], [3.842, 7.306, 13.577], [3.809, 4.62, 13.391], [0.272, 7.868, 21.855], [6.341, 4.081, 11.437], [0.98, 3.658, 18.069], [5.51, 4.911, 20.343], [1.126, 2.106, 16.204], [1.906, 7.902, 17.616], [1.629, 8.269, 15.996]]}, "structure_after_r2SCAN": {"cell_angstrom": [10.5, 10.5, 31.0], "elements": "Si O Si Si Si O O Si O O Si O O O O O Si O Si O O O O Si O Si Si O O O O Si O O O Si Si Si O O O Si Si Si Si O Si O O O O O O Si O O Si O O O O O O O O O Si O O Si O O Hf Hf O O O O Hf O Hf O O O O O O O Hf O O O O Hf Hf O O O Hf Hf O O Hf Hf O O O Hf O O O O O O O Hf Hf O Hf O O O O O O O O Hf O Hf O Hf Hf O O Hf O Hf O Hf O Hf Hf O O O P O O O O O O O O P O O Mo O O Mo O Mo O O O O O Mo O O Mo Mo O", "tags": "0001010000011000011101010110001101000011101101101010110000110100111010112122212111221112112122221221222122112211222122111122111212112112212211111111111111111111111111111111111", "positions_angstrom": [[4.517, 4.554, 6.349], [3.075, 4.313, 7.042], [4.161, 9.939, 6.366], [7.461, 9.681, 13.043], [8.043, 7.101, 6.431], [4.168, 0.595, 10.426], [4.951, 3.144, 5.692], [3.866, 0.668, 8.847], [1.1, 3.578, 8.709], [8.564, 9.489, 8.797], [5.426, 1.963, 6.709], [7.643, 10.16, 11.467], [10.528, 2.314, 12.832], [9.339, 2.092, 8.437], [1.422, 2.11, 6.601], [8.844, 5.83, 5.835], [1.598, 0.598, 7.182], [8.647, 8.602, 13.271], [3.475, 0.612, 11.894], [7.568, 7.79, 10.518], [9.036, 8.365, 6.493], [4.608, 3.734, 10.948], [6.899, 2.22, 7.275], [0.563, 6.159, 13.789], [2.257, 0.732, 8.66], [6.317, 6.923, 10.998], [8.429, 9.155, 10.383], [7.51, 6.721, 7.929], [4.508, 1.939, 8.063], [8.569, 0.456, 6.54], [3.786, 9.737, 12.667], [10.128, 8.789, 12.63], [5.689, 4.797, 7.455], [2.039, 3.637, 11.727], [2.621, 10.382, 6.146], [6.006, 6.187, 8.228], [9.541, 4.578, 6.55], [8.461, 1.982, 7.056], [6.116, 8.891, 13.405], [5.767, 6.002, 9.782], [9.918, 8.943, 11.016], [9.264, 9.726, 7.33], [3.579, 3.493, 12.196], [3.627, 5.804, 14.338], [1.624, 3.633, 7.156], [1.865, 0.727, 11.854], [0.919, 1.006, 13.145], [5.227, 0.574, 5.894], [5.026, 7.787, 11.4], [0.638, 4.596, 6.291], [10.01, 3.608, 10.664], [5.017, 7.252, 7.507], [0.087, 10.157, 13.341], [4.682, 8.415, 12.853], [9.304, 4.631, 8.184], [4.519, 5.859, 5.358], [5.155, 7.275, 5.88], [0.322, 10.137, 7.375], [0.602, 7.556, 12.958], [7.43, 0.427, 14.141], [6.736, 7.377, 5.497], [1.01, 8.228, 18.644], [4.384, 8.617, 5.459], [4.37, 9.854, 8.005], [1.997, 5.804, 14.415], [6.852, 2.933, 12.574], [0.428, 3.642, 11.99], [8.979, 3.137, 6.034], [4.401, 10.069, 21.642], [10.008, 3.449, 9.069], [3.922, 1.968, 12.684], [10.564, 4.978, 12.805], [4.246, 2.361, 24.224], [2.499, 5.955, 21.529], [9.489, 0.95, 23.739], [4.248, 0.989, 25.699], [2.499, 3.479, 23.922], [2.347, 9.511, 20.353], [0.747, 2.364, 24.22], [7.725, 2.231, 22.021], [4.32, 8.55, 20.211], [0.816, 2.047, 22.038], [5.995, 0.95, 23.738], [4.244, 6.249, 25.67], [0.573, 4.862, 21.486], [0.567, 10.012, 21.988], [5.81, 2.085, 20.126], [2.501, 8.736, 23.91], [7.564, 3.193, 19.774], [2.295, 5.585, 17.558], [7.747, 3.809, 25.743], [4.187, 4.861, 22.004], [4.243, 3.807, 25.745], [0.75, 7.619, 24.191], [5.995, 4.957, 25.308], [9.495, 3.476, 23.928], [2.974, 7.0, 19.897], [4.252, 9.045, 25.729], [9.5, -0.306, 25.316], [5.876, 6.098, 21.648], [5.994, 3.477, 23.932], [0.749, 3.809, 25.737], [7.749, 7.616, 24.195], [5.954, 4.571, 16.72], [0.746, 6.249, 25.662], [5.992, 6.204, 23.716], [4.222, 2.078, 22.152], [9.562, 6.213, 21.588], [6.004, 8.734, 23.913], [2.499, 6.209, 23.712], [9.545, 7.751, 20.23], [5.997, 7.334, 20.025], [7.744, 0.991, 25.7], [0.751, 9.046, 25.729], [0.749, 0.99, 25.69], [4.293, 3.384, 20.566], [4.251, 7.616, 24.192], [7.744, 6.249, 25.671], [7.818, 7.004, 19.024], [4.261, 7.41, 22.024], [7.838, 9.011, 18.494], [4.115, 3.886, 18.073], [9.491, 6.205, 23.713], [7.753, 9.046, 25.734], [10.116, -0.178, 19.78], [9.564, 2.614, 20.148], [7.816, -0.321, 21.703], [2.498, 4.957, 25.301], [5.976, 2.623, 15.605], [7.744, 2.363, 24.226], [2.584, 4.454, 20.173], [9.327, 0.948, 21.539], [9.496, 4.957, 25.303], [2.628, 1.906, 20.188], [5.825, 10.044, 19.534], [6.002, -0.305, 25.317], [2.502, 0.952, 23.737], [0.984, 3.19, 20.324], [9.499, 8.734, 23.911], [2.502, -0.305, 25.314], [1.753, 0.612, 17.313], [2.587, 0.622, 21.683], [6.118, 0.715, 21.589], [7.71, 6.942, 22.123], [6.658, 0.265, 17.212], [2.597, 3.457, 16.107], [2.682, 4.098, 17.528], [7.348, 3.608, 9.998], [7.876, 0.959, 19.263], [1.701, 1.291, 14.548], [9.232, 6.6, 17.572], [10.172, 2.112, 16.364], [7.673, 7.923, 15.609], [7.412, 5.036, 15.379], [3.887, 8.492, 18.101], [7.084, -0.19, 18.679], [4.76, 0.257, 15.175], [7.106, 3.514, 17.952], [6.251, 0.913, 15.515], [6.756, 5.764, 12.053], [9.928, 6.3, 14.938], [0.504, 8.982, 20.428], [8.485, 5.314, 20.093], [8.393, 6.452, 15.979], [4.425, 5.498, 15.688], [6.724, 6.232, 17.528], [4.031, 7.278, 13.764], [3.991, 4.611, 13.276], [0.831, 7.419, 21.941], [6.425, 4.009, 11.353], [1.504, 3.281, 18.162], [6.077, 4.506, 20.452], [1.343, 1.891, 16.297], [2.428, 7.529, 17.786], [2.082, 7.943, 16.194]]}, "run_times": ["melt and quench of 2 cells with the learned potential PET-MAD, 64 runs (175 atoms): 2,249 to 5,786 s each on 4 vCPUs (AMD EPYC, Intel Xeon).", "r²SCAN relaxation, 127 runs (175 atoms): 171 to 1,363 s each on 16 vCPUs (AMD EPYC, Intel Xeon).", "HSE06 single point, 3 runs (175 atoms): 626 to 751 s each on 16 vCPUs (AMD EPYC).", "r²SCAN relaxation (175 atoms): 1,046 s on 16 vCPUs (Intel Xeon)."]}